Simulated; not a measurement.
{"formula": "KPaPd2Sb2", "space_group": "P-3m1", "property": "spin–orbit splittings at the band edges", "method": {"name": "r²SCAN with spin–orbit coupling", "program": "dft", "known_error": "In our tests on 11 semiconductors with no atom heavier than tellurium, r²SCAN's split-off energies were typically 5% under the measured ones (in Carrier and Wei, arXiv:cond-mat/0403409), while its gaps are usually too narrow, and its spin splittings have had only one test against measurement (Sakano et al., arXiv:1205.3005)."}, "notes": ["The bands, and so the gap, were made self-consistent with spin–orbit coupling, with no atom moved.", "The crystal has an inversion, which with time reversal keeps every level twofold, so no band's spins are split.", "Coordinates of k are in the reciprocal axes of the conventional cell.", "The remaining notes are on the crystal's structure and ground state.", "Few compounds of Pa have been made, so a missing competing phase is likelier than usual.", "The ground state's two gaps alone don't show whether spin–orbit coupling has inverted the bands.", "Without spin–orbit coupling, a narrow gap in r²SCAN+rVV10 of a compound of Sb, Te, Hg or Tl can be too wide as well as too narrow."], "caution": "Some of these results are doubtful; see the notes after them.", "structure": {"cell": {"a": 4.534, "c": 8.797}, "sites": [["K", "1a", 0, 0, 0], ["Pa", "1b", 0, 0, 0.5], ["Pd", "2d", "1/3", "2/3", 0.3229], ["Sb", "2d", "1/3", "2/3", 0.7221]], "relaxed_in": "r²SCAN+rVV10", "starting_structure": "a calculated one from the Alexandria database"}, "values": {"r²SCAN_gap_without_the_coupling_eV": 0.1, "r²SCAN_gap_with_the_coupling_eV": 0.21, "valence_top_at": "near k = (0.03, 0.01, 0.01)", "conduction_bottom_at": "A", "valence_spin_splitting_meV": 0, "valence_spin_splitting_coefficient_α_eV_Å": 0, "conduction_spin_splitting_meV": 0, "conduction_spin_splitting_coefficient_α_eV_Å": 0}, "ground_state": {"method": "r²SCAN+rVV10", "program": "dft", "energy_above_hull_meV_per_atom": 14, "magnetic_order": "none"}, "notes_on_the_results": {"notes": ["In so narrow a gap the coupling may have inverted the bands, which this calculation doesn't check.", "Without the coupling, neither edge is a threefold level that lies clear of the other bands, so no split-off energy is given."]}, "run_times": {"this_property": ["r²SCAN single point, 3 runs (6 atoms): from 6 s (75 k-points) to 24 s (726 k-points) on 4 vCPUs (Intel Xeon), summing to 45 s.", "r²SCAN single point with band energies (6 atoms, 375 k-points, bands at 208 k-points): 19 s on 16 vCPUs (Intel Xeon).", "r²SCAN single point with band energies, 2 runs (6 atoms, 375 k-points): 17 s (bands at 9 k-points) and 18 s (bands at 17 k-points) on 4 vCPUs (Intel Xeon).", "r²SCAN+SOC single point with band energies (6 atoms, 243 k-points, with a search for the band edges over many further k-points): 13 s on 16 vCPUs (Intel Xeon).", "Together these used 14 vCPU-minutes."]}}